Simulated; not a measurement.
{"molecule": "GaMe(OMe)", "what": "The cross section and rate for the ionisation of methoxo(methyl)gallium by electrons, with its polarisability, in the gas", "formula": "C2H6GaO", "ligands": {"Me": "methyl", "OMe": "methoxo"}, "about": "Each species is calculated as one molecule in vacuum, in its lowest form found. Molecules are chosen to fill series, and some have never been made.", "series": ["The ions of MMe(OMe), in the gas", "The ions of Ga(OMe)X, in the gas", "The ions of GaMeX, in the gas", "The ions of GaMeₙ(OMe), in the gas", "The ions of GaMe₂₋ₙ(OMe)ₙ, in the gas", "The ions of GaMe(OMe)ₙ, in the gas"], "method": {"structure": "The lowest form found of the neutral, a doublet, from starts that the learned potential OrbMol-v2 proposed. It was relaxed in ωB97X-D3(BJ), in PySCF.", "cross_section": "The binary-encounter-Bethe (BEB) model of Kim and Rudd (Phys. Rev. A 50, 3954), a formula with no fitted constant, on the binding and kinetic energies of Hartree–Fock orbitals from PySCF 2.15.1. Those are in def2-TZVP. The level with the largest share (99%) of the orbital that ωB97X-D3(BJ)'s ion lacks is moved to ωB97M-V's vertical ionisation energy, as is any that lies above that, and the others keep Hartree–Fock's energies, which are often too deep. The rates depend strongly on those levels, so they're rougher than the peak. It's the total over all the ions that a collision gives, but leaves out excitation followed by autoionisation. Orbitals of like energies are listed together. Atoms beyond Ne have that basis uncontracted, and SBKJC core potentials, after Huo and Kim (Chem. Phys. Lett. 319, 576). Ionisation from those cores is left out.", "on_G₀W₀'s_levels": "The same sum, on ωB97X-D3(BJ)'s orbitals in that basis, with their binding energies from PySCF's G₀W₀ (density-fitted, by analytic continuation), and with no level moved. Each estimates a band of the photoelectron spectrum, without spin–orbit coupling, though beyond about 20 eV a real band often breaks up into satellites. Levels that DFT puts deeper than 40 eV only keep DFT's energies, and are marked so. A level's make-up is Löwdin's, in the free atoms' orbitals. Each spin has levels of its own, which only roughly stand for the ion's multiplets.", "dipole_and_polarisability": "ωB97M-V without its VV10 term, in PySCF, with all electrons in x2c-TZVPPall and diffuse functions. The polarisability is the electronic part alone, from the dipole in small static fields."}, "checks_against_measurements": ["On 13 measured peak cross sections of main-group molecules (etchants, CO2 and halides of Si, Ga, Ge and Sn), BEB on Hartree–Fock's levels is off by a mean of 1.54 Å² (20.6%), and it misses the limits that were set beforehand (20% in values, 50% in their differences, and 85% of those with the right sign). Its mean signed error is -9.8%, and its largest is 3.71 Å². Its differences between related molecules are 38% off, and 10 of the 11 that are clearly not zero have the right sign. On those 13, BEB on G₀W₀'s levels is off by 22.7%, and misses the limits too. On 7 more (alcohols, oxides of nitrogen and C2H2), which are too few to judge, the two are off by 12.5% and 20.6%, or 16.1% and 19.5% with a rough value for SiMe4.", "The rates, and the cross sections away from the peak, aren't checked.", "On 240 measured photoelectron bands up to 20 eV, of 50 small closed-shell molecules with no metal (matched in order), G₀W₀ is off by a mean of 0.24 eV (1.6%) and at most 1.0 eV, which passes the limit of 3% that was set beforehand. On 58 measured first bands of closed shells, many with heavy atoms, G₀W₀ is off by a mean of 0.15 eV (1.3%) and at most 0.5 eV, which passes the limit of 3% that was set beforehand. Radicals' aren't checked.", "On 16 measured polarisabilities (of hydrides, halides, three metallocenes and OsO4), ωB97M-V is off by a mean of 0.31 Å³ (3.6%), which passes the limit of 6% that was set beforehand, as do its trends. It had no case like this one, so this counts as unchecked."], "vertical_ionisation_energy_eV": {"ωB97M-V": 7.62, "PBE0-D3(BJ)": 7.61, "r²SCAN-D4": 7.64, "B2GP-PLYP-D3(BJ)": 7.54, "CCSD(T)": 7.57}, "Hartree–Fock_orbitals_[binding_eV,kinetic_eV,electrons]": [[8.2, 28.3, 1, "moved to the ionisation energy"], [11.0, 41.8, 1], [11.4, 52.7, 2], [12.0, 47.8, 1], [12.2, 42.7, 1], [13.3, 37.0, 1], [15.0, 26.8, 4], [15.9, 40.8, 2], [16.3, 33.6, 2], [16.9, 41.3, 1], [17.3, 41.2, 1], [24.2, 46.6, 2], [24.9, 35.7, 1], [25.4, 37.9, 1], [31.7, 346.4, 10], [35.5, 86.1, 2], [122.9, 166.7, 6], [178.9, 88.6, 2], [305.7, 436.0, 4], [558.3, 794.5, 2]], "BEB_cross_section_Å²": {"8 eV": 0.0504, "10 eV": 0.33, "12 eV": 0.662, "15 eV": 1.56, "20 eV": 3.72, "30 eV": 6.88, "50 eV": 9.64, "70 eV": 10.3, "100 eV": 10.2, "200 eV": 8.38, "500 eV": 5.16, "1000 eV": 3.23}, "its_peak": {"eV": 78, "Å²": 10.4}, "BEB_rate_coefficient_for_Maxwellian_electrons_m³_per_s": {"kT = 2 eV": {"value": 4.2e-16, "with_the_methods'_highest_and_lowest_ionisation_energies": [4.1e-16, 4.4e-16]}, "kT = 3 eV": {"value": 2.6e-15, "with_the_methods'_highest_and_lowest_ionisation_energies": [2.6e-15, 2.6e-15]}, "kT = 5 eV": {"value": 1.4e-14, "with_the_methods'_highest_and_lowest_ionisation_energies": [1.4e-14, 1.5e-14]}, "kT = 10 eV": {"value": 7.1e-14, "with_the_methods'_highest_and_lowest_ionisation_energies": [7.1e-14, 7.2e-14]}}, "on_G₀W₀'s_levels": {"G₀W₀_levels_[binding_eV,kinetic_eV,electrons,make-up]": [[7.7, 33.2, 1, "34% Ga 4p, 29% Ga 4s"], [10.2, 54.3, 3, "65% O 2p"], [10.8, 51.5, 1, "51% O 2p, 24% C 2p"], [11.6, 40.8, 1, "41% C 2p, 22% Ga 4s"], [12.4, 41.6, 1, "43% C 2p, 20% Ga 4s"], [14.2, 27.7, 4, "58% C 2p, 36% H 1s"], [14.8, 38.2, 2, "44% C 2p, 28% O 2p"], [15.1, 32.5, 2, "50% C 2p, 25% H 1s"], [15.8, 43.2, 2, "40% O 2p, 30% C 2p"], [21.6, 58.2, 2, "36% C 2s, 32% H 1s"], [22.3, 47.3, 2, "48% C 2s, 36% H 1s"], [26.0, 345.5, 10, "97% Ga 3d"], [30.0, 76.1, 2, "64% O 2s"], [104.9, 165.6, 6, "100% Ga 3p", "DFT's"], [155.7, 87.9, 2, "99% Ga 3s", "DFT's"], [279.8, 435.5, 4, "99% C 1s", "DFT's"], [522.2, 793.9, 2, "100% O 1s", "DFT's"]], "BEB_cross_section_Å²": {"8 eV": 0.0332, "10 eV": 0.279, "12 eV": 0.801, "15 eV": 1.89, "20 eV": 4.4, "30 eV": 7.87, "50 eV": 10.8, "70 eV": 11.6, "100 eV": 11.4, "200 eV": 9.32, "500 eV": 5.76, "1000 eV": 3.61}, "its_peak": {"eV": 77, "Å²": 11.6}, "BEB_rate_coefficient_for_Maxwellian_electrons_m³_per_s": {"kT = 2 eV": 4.5e-16, "kT = 3 eV": 2.9e-15, "kT = 5 eV": 1.7e-14, "kT = 10 eV": 8.2e-14}, "agreement": "Its first level, at 7.71 eV, is 1% above ωB97M-V's vertical ionisation energy. Its peak is 12% above that on Hartree–Fock's levels, and its rate at kT = 3 eV is 15% above theirs."}, "in_ωB97M-V": {"dipole_moment_D": 1.03, "mean_polarisability_Å³": 10.2}, "atoms_in_ωB97X-D3(BJ)_Å": "Ga 0.000 0.000 0.000; C 1.817 -0.481 -0.669; H 2.532 0.202 -0.206; H 2.056 -1.511 -0.396; H 1.858 -0.388 -1.755; C -1.066 1.914 1.876; O 0.030 1.332 1.208; H -2.025 1.459 1.597; H -0.943 1.807 2.959; H -1.119 2.984 1.644", "run_times": ["ωB97X-D3(BJ) relaxations of a neutral species, with its vibrations, and its single points in four functionals and with spin–orbit coupling, and its ions at that structure, its Hartree–Fock orbitals and its dipole in small fields, in PySCF (10 atoms): 501 s on 4 vCPUs (AMD EPYC).", "ωB97X-D3(BJ) single points of a neutral and its cation, with the neutral's Hartree–Fock orbitals and G0W0 levels, in PySCF (10 atoms): 82 s on 4 vCPUs (AMD EPYC)."]}